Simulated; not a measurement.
{"formula": "Ag3SnBr2F6", "space_group": "C2/m", "property": "magnetic ground state among collinear orders", "method": {"name": "r²SCAN", "program": "dft", "known_error": "On oxides and halides that come out as metals without a U in our tests, it told rightly whether a magnet has a net moment or is an antiferromagnet in 25 of 44, and gave moments to 32 of 38 that have no magnetic order. Its competing phases and elements may have used any of our builds. Put on one zero, their energies agreed within 0.13 meV per atom in nine of ten, but about one magnetic run in fifty ended in another state."}, "notes": ["The moments are spins alone, and a site's is that within a sphere whose radius is about 0.4 of its atom's shortest bond.", "A label such as Ag1 counts that element's sites, in the structure's order.", "The values with spin–orbit coupling rest on a further run, with no atom moved and the spins started along c. All the others leave it out.", "Without a U, r²SCAN can turn an insulating oxide or halide with moments into a metal.", "r²SCAN can give a metal moments that are too large, or that the real one lacks, and can choose the wrong order."], "caution": "Some of these results are doubtful; see the notes after them.", "values": {"magnetic_order": "ferromagnetic", "kind_of_order_is_decided_in_this_method": false, "net_moment_μB_per_formula_unit": 0.83, "magnetisation_T": 0.045, "site_moments_μB": {"Ag1": 0.24, "Ag2": 0.1, "Br": 0.11}, "spin_polarisation_at_fermi_level_percent": -50, "with_spin_orbit": {"sizes_of_spin_moments_μB": {"Ag": {"from": 0.09, "to": 0.23}}, "net_spin_moment_μB_per_formula_unit": 0.8}, "without_it_on_the_same_k_points": {"sizes_of_spin_moments_μB": {"Ag": {"from": 0.1, "to": 0.24}}, "net_spin_moment_μB_per_formula_unit": 0.84}, "list_of_orders": [{"order": "parallel spins", "energy_meV_per_magnetic_atom": 0}, {"order": "spins opposed in all of the Ag1–Ag1 pairs at 4.93 Å, none at 6.61 Å and all at 7.38 Å", "energy_meV_per_magnetic_atom": 3.2}, {"order": "spins opposed in all of the Ag1–Ag1 pairs at 4.93 Å, none at 6.61 Å and none at 7.38 Å", "energy_meV_per_magnetic_atom": 5.9}, {"order": "spins opposed in none of the Ag1–Ag1 pairs at 4.93 Å, half at 6.61 Å and 3/4 at 7.38 Å", "energy_meV_per_magnetic_atom": 8.0}]}, "structure": {"cell": {"a": 13.202, "b": 6.609, "c": 4.932, "beta": 88.42}, "sites": [["Ag", "2a", 0, 0, 0], ["Ag", "4f", 0.25, 0.25, 0.5], ["Sn", "2d", 0, 0.5, 0.5], ["Br", "4i", 0.1884, 0, 0.1377], ["F", "4i", 0.3714, 0, 0.7124], ["F", "8j", 0.0605, 0.2834, 0.723]], "relaxed_in": "r²SCAN", "starting_structure": "a calculated one from the Alexandria database"}, "ground_state": {"method": "r²SCAN", "program": "dft", "energy_above_hull_meV_per_atom": 4}, "notes_on_the_results": {"notes": ["By their coarse meshes of k-points, the list's energies can be several meV off.", "The polarisation is averaged over about 0.1 eV, and is negative since it favours the minority spin.", "The magnetic order is undecided, since the lowest states are too close to rank with confidence. One of them has opposed spins and no net moment, and the values are for another.", "This is the lowest state found from 11 collinear starts. The list's distances and energies, per magnetic atom, are from rougher runs with fewer k-points, on the structure relaxed from parallel spins. With the full k-points, and relaxed only where that promised a gain, the best other state lies 3.9 meV per magnetic atom higher. The list leaves out further states, from +8.6 up. The atoms that count as magnetic here are 1/3 of the Ag.", "The ground state's Fermi level lies about 0.5 eV below a gap of about 2.0 eV, with 1 hole between them for every 12 atoms. It isn't a half-metal: the majority spin has a gap of 2.33 eV, but the Fermi level lies 0.16 eV below it."]}}